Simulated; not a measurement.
{"formula": "SnO2", "space_group": "P4_2/mnm", "property": "an insulator's onset of absorption, refractive index and limiting solar efficiency", "method": {"name": "an absorption spectrum, starting from the crystal as relaxed in r²SCAN", "program": "dft", "settings": {"gap": "G0W0", "wavelength": 589, "thickness": 500}, "run_in": "r²SCAN", "by_quantity": ["optical gap: r²SCAN with independent particles and G₀W₀'s gap, where absorption reaches 1 per μm", "band gap: G₀W₀ from r²SCAN", "birefringence: r²SCAN with independent particles and G₀W₀'s gap, at 589 nm; in size", "birefringence: r²SCAN with independent particles and G₀W₀'s gap, at long wavelengths; in size", "electronic permittivity: r²SCAN with independent particles and G₀W₀'s gap; a mean over directions", "refractive index: r²SCAN with independent particles and G₀W₀'s gap, at 589 nm; a mean over directions", "refractive index: r²SCAN with independent particles and G₀W₀'s gap, at long wavelengths; a mean over directions"], "in_general": "Direct transitions are summed as independent particles, usually on r²SCAN's bands, and all are moved by one shift, to the chosen method's least direct gap. Excitons, local fields, phonons and spin–orbit coupling are left out. Abbe numbers are typically a quarter too high, and absorption near the edge is often only half the measured. The DFT code gives the shifted dielectric function and the gap's transitions, from few k-points, since it interpolates by k·p theory. Our own scripts work out the absorption, indices, Kane energy and a film's limiting efficiency under NREL's ASTM G173 spectrum.", "caveats": ["A shift to G₀W₀'s gap, with no excitons to draw the absorption back down, tends to make the index and its dispersion too low, most where the gap is wide."]}, "notes": ["A shift to G₀W₀'s gap, with no excitons to draw the absorption back down, tends to make the index and its dispersion too low, most where the gap is wide. Our tests of the index and the Abbe number were with HSE06's gap."], "values": {"photon_energy_at_which_absorption_reaches_1_per_μm_in_eV": "4.09 (0.78 eV above the gap)", "height_of_the_onset_of_absorption_above_the_band_gap_in_eV": 0.78, "Kane_energy_of_the_transition_across_the_least_direct_gap_in_eV": 0.0, "spread_of_the_onset_of_absorption_between_polarisations_in_eV": 0.65, "absorption_coefficient_at_589_nm_in_per_μm": 0, "limiting_solar_efficiency_of_a_film_500_nm_thick_in_%": 0.0, "refractive_index_at_589_nm": 1.94, "refractive_index_at_589_nm_if_that_lies_below_the_direct_gap": 1.94, "long-wave_refractive_index_by_independent_particles": 1.91, "electronic_permittivity_by_independent_particles": 3.63, "birefringence_at_589_nm": 0.075, "birefringence_at_589_nm_if_that_lies_below_the_direct_gap": 0.075, "long-wave_birefringence_by_independent_particles": 0.077, "Abbe_number": 38.0, "band_gap_by_G₀W₀_to_which_the_spectrum_is_moved_in_eV": 3.31}, "structure": {"cell": {"a": 4.76, "c": 3.201}, "sites": [["Sn", "2a", 0, 0, 0], ["O", "4f", 0.3059, 0.3059, 0]], "relaxed_in": "r²SCAN", "starting_structure": "a measured one from the Crystallography Open Database"}, "notes_on_the_results": {"notes": ["Optical spectrum by independent particles, in the DFT code with r²SCAN, without excitons, local fields, phonons or spin–orbit coupling. Every transition is moved up by 1.54 eV, which makes the least direct gap the same as in G₀W₀ from r²SCAN, 3.31 eV. That is also its band gap.", "The transition across r²SCAN's least direct gap, at Γ, is forbidden or nearly so: its Kane energy 2|p|²/m is under 0.01 eV. The first one at that point whose mean Kane energy is 1 eV or more lies 0.77 eV higher.", "Averaged over polarisations, absorption reaches 1 per μm (10⁴ cm⁻¹) at 4.09 eV, which is 0.78 eV above the band gap of 3.31 eV, and 10 per μm at 5.25 eV. At 589 nm (2.10 eV) there is none. Direct absorption that is under 1 per μm, but can still matter in a thick piece, begins at the least direct gap of 3.31 eV.", "Some polarisation reaches 1 per μm at 4.08 eV, and at 4.72 eV all of them do, a spread of 0.65 eV. By axis, it is first reached at 4.08 eV across c and 4.72 eV along c.", "Up to 10 eV, the mean ε₂ has a peak of 4.0 at 9.2 eV.", "With the ions held, the mean permittivity is 3.63 in the static limit, for a long-wave index of 1.91 and a birefringence of 0.077. At 589 nm the mean refractive index is 1.94 (1.91 across c and 1.99 along c), with a birefringence of 0.075. The mean index rises by 0.0247 from 656 to 486 nm, for an Abbe number of 38.0.", "So wide a gap takes little sunlight: a film 500 nm thick would have a limiting efficiency of 0.0%."]}, "run_times": {"this_calculation": ["G₀W₀@r²SCAN quasiparticle energies with their ground state, 6 runs (6 atoms): from 32 s (8 k-points, 191 bands, 100 eV screening cutoff) to 24 min (8 k-points, 1,351 bands, 400 eV screening cutoff) on 4 vCPUs (Intel Xeon), summing to 41 min.", "r²SCAN single point with band energies (6 atoms, 175 k-points, bands at 32 k-points): 2 s on 4 vCPUs (Intel Xeon).", "r²SCAN single point with independent-particle optics, 2 runs (6 atoms, 216 k-points): 15 s (1 k-point for the optics, 9 empty bands) and 34 s (18 empty bands) on 4 vCPUs (Intel Xeon).", "Together these used 2.8 vCPU-hours."]}}